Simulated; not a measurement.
{"formula": "Cs2HgTaBr6", "space_group": "Pmmn", "property": "magnetic ordering temperature, exchange couplings and magnons", "method": {"name": "r²SCAN+rVV10 fit to collinear orders' energies, with a classical Monte Carlo", "program": "The DFT code and UppASD 6.0.2", "known_error": "On insulators in our tests, it came within a quarter of the measured ordering temperature for 8 of 17, and was mostly too high."}, "notes": ["These values belong to the calculated collinear order, which may well not be the real one, and another order would have others.", "The couplings are from the energies of collinear orders, with the relaxed crystal held. 10 runs were made, in cells of up to 40 atoms. The k-meshes have 12 to 24 points.", "The Curie–Weiss temperature is much rougher than an ordering temperature, and can have the wrong sign where couplings compete.", "A coupling's neighbours are the number of such pairs that an atom of its first site has, on average.", "With the same couplings, quantum spins S would have mean-field and Curie–Weiss temperatures (S + 1)/S times as large as these classical ones.", "The values leave out spin–orbit coupling.", "The remaining notes are on the crystal's structure and ground state.", "Without a U, the gap in r²SCAN+rVV10 of a compound with moments on an open d shell can be several times too narrow.", "The magnetic orders were compared without spin–orbit coupling, which is strong on Ta, and can change which is lowest.", "r²SCAN+rVV10 can choose the wrong magnetic order, or give one to a crystal that really has none."], "caution": "Some of these results are doubtful; see the notes after them.", "structure": {"origin_choice": 2, "cell": {"a": 7.424, "b": 11.367, "c": 9.622}, "sites": [["Cs", "4e", 0.25, 0.0082, 0.1968], ["Hg", "2a", 0.25, 0.25, 0.6717], ["Ta", "2b", 0.25, 0.75, 0.8168], ["Br", "4e", 0.25, 0.5227, 0.8211], ["Br", "4f", 0.5078, 0.25, 0.371], ["Br", "4f", 0.5084, 0.25, 0.9899]], "relaxed_in": "r²SCAN+rVV10", "starting_structure": "a calculated one from the Alexandria database"}, "values": {"neel_temperature_K": null, "mean_field_temperature_K": null, "curie_weiss_temperature_K": -1.0, "model_keeps_the_order": null, "magnon_bandwidth_meV": null, "mean_spins_with_what_they_induce_μB": {"Ta": 1.0}, "chief_couplings": [{"pair": "Ta–Ta", "distance_Å": 7.42, "neighbours": 2, "spins": "opposed", "J_meV": -0.47}, {"pair": "Ta–Ta", "distance_Å": 7.65, "neighbours": 4, "spins": "half opposed", "J_meV": 0.13}, {"pair": "Ta–Ta", "distance_Å": 9.12, "neighbours": 4, "spins": "half opposed", "J_meV": 0.03}]}, "ground_state": {"method": "r²SCAN+rVV10", "program": "dft", "energy_above_hull_meV_per_atom": 114, "magnetic_order": "antiferromagnetic", "kind_of_order_is_decided_in_this_method": false}, "notes_on_the_results": {"notes": ["They are fitted to E = −Σ J e·e over pairs of unit vectors, so a positive J favours parallel spins. There are 3 couplings, out to 9.1 Å, which take in those of longer bonds. The fit misses the energies by 0.02 meV per spin, where those energies span 1.3 meV per spin.", "All of one atom's couplings add up to: Ta +0.93 meV. In such a sum each counts as positive where it favours this order. In the model, parallel spins lie 0.60 meV per spin above this order, with the structure held.", "Cooled in UppASD, the model ends in a spiral or canted state, 0.03 meV per spin below this order. That gain is 6.0% of the cooled state's energy. In that state the Ta–Ta pairs at 7.65 Å that are opposed in this order have a mean cosine of +0.17, and the Ta–Ta pairs at 7.65 Å that are parallel in this order have a mean cosine of +0.17. The gain is under twice what the fit misses its own energies by, so it doesn't show which state is really lower.", "In a classical Monte Carlo (UppASD) the cooled state orders at 0.93 K, against 3.8 K in mean field. Since that state isn't the collinear order that was calculated, neither of its temperatures is given as a value.", "The remaining notes are on the crystal's structure and ground state.", "The magnetic order is undecided, since the lowest states are too close to rank with confidence. The spins lie 7.4 Å or more apart and hardly couple, so they would be paramagnetic at all but the lowest temperatures.", "The gap depends on the order: in r²SCAN+rVV10 and on the same k-points, another state, with a net moment of 1.0 μB per formula unit, has a gap that is 0.23 eV narrower."]}, "run_times": {"this_property": ["r²SCAN+rVV10 single point, 10 runs (spin-polarised): from 14 s (20 atoms, 24 k-points) to 66 s (40 atoms, 16 k-points) on 16 vCPUs (Intel Xeon), summing to 5.3 min.", "UppASD, classical Heisenberg Monte Carlo temperature scan with the model's ground state (4 spins and 20 couplings per cell, supercells of some thousands of spins): 2.0 min on 16 vCPUs (AMD EPYC).", "Together these used 2.0 vCPU-hours."]}}